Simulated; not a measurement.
{"formula": "CsSmCdSe3", "space_group": "Cmcm", "property": "relaxed structure and ground state", "method": {"name": "vdW-DF-cx", "program": "VASP 6.6.1", "in_general": "The crystal is relaxed with density functional theory in VASP, a plane-wave PAW code, using vdW-DF-cx, a nonlocal van der Waals functional, with spin. DFT starts from a learned potential's guess (PET-MAD or PET-OMat) where that lies near the starting structure, and from the starting structure too where the guess goes far. A few collinear magnetic orders are tried wherever a moment survives, and the relaxation keeps the starting symmetry unless such an order lowers it. All this is at 0 K, for perfectly ordered crystals, without zero-point energy, spin–orbit coupling or a Hubbard U. VASP gives the energies, forces and stresses, and our own optimiser moves the atoms and the cell, with the stress corrected for the finite cutoff.", "caveats": ["Holding 4f in the core can leave false steps in formation energy against La and Lu, which keep it in the valence. We haven't measured them in vdW-DF-cx. A frozen 4f shell overstates the lanthanides' contraction. In our r²SCAN tests against measured cells, insulators' volumes were typically 2% too large with Pr or Nd and 1 to 2% too small with Dy to Tm, against 0.5% too large with Y, La or Lu.", "Our PAW files hold the 4f electrons of Sm in the core, as those of a trivalent ion, so its 4f moments and levels are left out unless a method treats that shell by name."]}, "notes": ["Sm is calculated as trivalent, with its 4f electrons held in the core, so their moment and levels are left out.", "Holding 4f in the core can leave false steps in formation energy against La and Lu, which keep it in the valence. We haven't measured them in vdW-DF-cx. A frozen 4f shell overstates the lanthanides' contraction. In our r²SCAN tests against measured cells, insulators' volumes were typically 2% too large with Pr or Nd and 1 to 2% too small with Dy to Tm, against 0.5% too large with Y, La or Lu."], "structure": {"cell": {"a": 4.284, "b": 15.76, "c": 11.138}, "sites": [["Cs", "4c", 0, 0.2555, 0.25], ["Sm", "4a", 0, 0, 0], ["Cd", "4c", 0, 0.5404, 0.25], ["Se", "4c", 0, 0.9372, 0.25], ["Se", "8f", 0, 0.3764, 0.5477]], "relaxed_in": "vdW-DF-cx", "starting_structure": "a measured one from the Crystallography Open Database", "before_relaxation": {"space_group": "Cmcm", "cell": {"a": 4.3, "b": 15.779, "c": 11.201}, "sites": [["Cs", "4c", 0, 0.2575, 0.25], ["Sm", "4a", 0, 0, 0], ["Cd", "4c", 0, 0.5407, 0.25], ["Se", "4c", 0, 0.9397, 0.25], ["Se", "8f", 0, 0.3783, 0.5488]]}}, "values": {"volume_Å3_per_atom": 31.33, "density_g_per_cm3": 5.59, "formation_energy_eV_per_atom": -1.386, "band_gap_eV": 2.02, "least_direct_gap_eV": 2.02, "magnetic_order_without_4f_moments": "none"}, "measured": ["Measured at 153 K: a = 4.300 Å, b = 15.779 Å and c = 11.201 Å (Mitchell et al., Inorganic Chemistry, 2003; COD 4313791). The relaxed volume is 1.1% smaller. In the measured cell, the relaxed fractional coordinates put every atom within 0.04 Å of its measured place."], "notes_on_the_results": {"notes": ["Relaxed CsSmCdSe₃: space group Cmcm, 12 atoms in the primitive cell, 31.33 Å³ per atom, 5.59 g/cm³", "Neighbours: Cs has 8 Se (2 at 3.58, 4 at 3.74 and 2 at 3.82 Å). Sm has 6 Se (4 at 2.94 and 2 at 2.96 Å) [SmSe₆ octahedron, angles 87 to 93°]. Cd has 4 Se (2 at 2.61 and 2 at 2.69 Å) [CdSe₄ tetrahedron, angles 106 to 120°]. Se1 has 2 Cd at 2.69 Å, 2 Sm at 2.96 Å and 2 Cs at 3.58 Å. Se2 has 1 Cd at 2.61 Å, 2 Sm at 2.94 Å and 3 Cs (2 at 3.74 and 1 at 3.82 Å). The shortest Sm–Cd distance is 3.57 Å.", "Formation energy: −1.386 eV per atom, from bcc Cs (space group Im-3m), rhombohedral Sm (space group R-3m), hcp Cd (space group P6_3/mmc) and trigonal Se (space group P3_121).", "Magnetism: no moments survive from a start with parallel spins. Sm's 4f moment is left out, since its 4f electrons are held in the core.", "Band gap (vdW-DF-cx): 2.02 eV, direct, at Γ."]}, "run_times": {"this_calculation": ["VASP, vdW-DF-cx single point, 2 runs (12 atoms): 85 s (81 k-points) and 90 s (20 k-points, spin-polarised, light settings) on 16 vCPUs.", "The learned potential PET-OMat, finite-difference Hessian to precondition DFT's relaxation (12 atoms): 9 s on 4 vCPUs (Intel Xeon).", "VASP, vdW-DF-cx relaxation (12 atoms, 20 k-points, 4 steps): 4.3 min on 16 vCPUs (AMD EPYC).", "VASP, vdW-DF-cx single point with band energies (12 atoms, 24 k-points, bands at 53 k-points): 2.6 min on 16 vCPUs (AMD EPYC).", "Together these used 2.6 vCPU-hours."]}}